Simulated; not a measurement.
{"formula": "WFeB3", "space_group": "Cmcm", "property": "electric field gradients and quadrupole couplings", "method": {"name": "r²SCAN", "program": "dft", "known_error": "In our tests on 74 crystals, none a known magnet or with a U, 83 quadrupole couplings lay typically 10% from the measured ones, but small ones can be far off, and in four salts with nearly degenerate d orbitals Fe's Mössbauer splittings were mostly 1.6 to 3 times too large."}, "notes": ["The gradients are for atoms at rest. Vzz is the tensor's principal value of largest size. A coupling is the size of eQVzz/h, for the isotope's tabulated quadrupole moment Q (Stone, IAEA, INDC(NDS)-0833, 2021). A site's number counts its element's sites in the structure's order.", "Spin–orbit coupling is left out, which can move the gradients at and beside W. In our tests it moved some heavy elements' by next to nothing, and Bi's in Bi₂Se₃ by over half.", "We haven't compared a gradient at W with measurement, so the known error doesn't cover it.", "The gradients are those of the magnetic state, whose order, uneven filling of the orbitals or slight distortion can give a site a gradient or an asymmetry that the structure's symmetry forbids. Where it makes a site's atoms differ, the largest is given. An NQR line leaves out the hyperfine field of that order, which would split it.", "The remaining notes are on the crystal's structure and ground state.", "r²SCAN puts the magnetic metals Cr, Fe and Co too low in energy beside many of their compounds, so one that has been made can seem unstable, most of all where that element is among its competing phases.", "r²SCAN can give a metal moments that are too large, or that the real one lacks, and can choose the wrong order."], "caution": "Some of these results are doubtful; see the notes after them.", "values": {"sites": {"W": {"Vzz_1e21_V_per_m2": 10.5, "asymmetry": 0.5}, "Fe": {"Vzz_1e21_V_per_m2": -5.19, "asymmetry": 0.47}, "B1": {"Vzz_1e21_V_per_m2": -0.16, "asymmetry": 0.8, "Vzz_axis": "at 86° to its shortest bond (to B)", "isotope": "11B", "quadrupole_coupling_size_MHz": 0.157, "highest_NQR_line_MHz": 0.086}, "B2": {"Vzz_1e21_V_per_m2": -0.11, "asymmetry": 0.98, "isotope": "11B", "quadrupole_coupling_size_MHz": 0.108, "highest_NQR_line_MHz": 0.062}, "B3": {"Vzz_1e21_V_per_m2": 0.21, "asymmetry": 0.38, "Vzz_axis": "at 83° to its shortest bond (to B)", "isotope": "11B", "quadrupole_coupling_size_MHz": 0.208, "highest_NQR_line_MHz": 0.107}}}, "structure": {"cell": {"a": 3.132, "b": 17.968, "c": 3.005}, "sites": [["W", "4c", 0, 0.0744, 0.25], ["Fe", "4c", 0, 0.7968, 0.25], ["B", "4c", 0, 0.3725, 0.25], ["B", "4c", 0, 0.4744, 0.25], ["B", "4c", 0, 0.6815, 0.25]], "relaxed_in": "r²SCAN", "starting_structure": "a calculated one from the Alexandria database"}, "ground_state": {"method": "r²SCAN", "program": "dft", "energy_above_hull_meV_per_atom": 139, "magnetic_order": "antiferromagnetic"}, "notes_on_the_results": {"notes": ["By Löwdin's projections, B1's p orbital along the axis of Vzz holds 0.95 electrons, and the two across it 0.87 each on average; B2's p orbital along the axis of Vzz holds 0.87 electrons, and the two across it 0.89 each on average; B3's p orbital along the axis of Vzz holds 0.91 electrons, and the two across it 0.89 each on average. These counts move charge from anions to cations, so they compare only between sites with like neighbours, and to about 0.03 electron. In our tests an imbalance of under 0.2 electron followed the gradient poorly.", "At W and Fe, a coarser mesh of k-points may change the gradient by up to a quarter, or by 0.04 × 10²¹ V/m² where it is small.", "Where the asymmetry is near 1, Vzz's sign and axis say little.", "The remaining notes are on the crystal's structure and ground state.", "In its magnetic order, a distortion strains the crystal by up to 0.2% and shifts atoms by up to 0.01 Å, which is averaged out in the structure that is given."]}, "run_times": {"this_property": ["r²SCAN single point with electric field gradients, 2 runs (20 atoms, spin-polarised): 30 s (504 k-points) and 57 s (1,120 k-points) on 16 vCPUs (AMD EPYC).", "r²SCAN single point (20 atoms, 504 k-points, spin-polarised): 39 s on 16 vCPUs (AMD EPYC).", "Together these used 34 vCPU-minutes."]}}